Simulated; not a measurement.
{"formula": "TlNbWO6", "space_group": "Imma", "property": "effective masses", "method": {"name": "r²SCAN without spin–orbit coupling or phonons, as the bare bands' conductivity masses, averaged over each edge's carriers at 300 K", "program": "The DFT code and BoltzTraP2 26.3.1", "known_error": "In our tests against HSE06 with spin–orbit coupling, r²SCAN's mean masses were 8% off for the electrons of 12 semiconductors and 13% off for the holes of nine, which were mostly too light."}, "notes": ["A carrier's mass is the harmonic mean over directions.", "The distance to the next band is the least at one k-point, among the states within 0.1 eV of the edge.", "Spin–orbit coupling on its heavy atoms can change the masses markedly.", "Coordinates of k are in the reciprocal axes of the conventional cell.", "The remaining notes are on the crystal's structure and ground state.", "In a wide-gap oxide of Ti, V, Nb, Ta, Mo or W, the gap in r²SCAN is typically 0 to 15% below the measured edge of absorption, by our tests.", "With spin–orbit coupling a gap in r²SCAN is usually too narrow, so it needn't be nearer the real one than the gap without."], "caution": "Some of these results are doubtful; see the notes after them.", "structure": {"cell": {"a": 7.285, "b": 7.351, "c": 10.395}, "sites": [["Tl", "4e", 0, 0.25, 0.6651], ["Nb", "4a", 0, 0, 0], ["W", "4c", 0.25, 0.25, 0.25], ["O", "4e", 0, 0.25, 0.3071], ["O", "4e", 0, 0.25, 0.9333], ["O", "16j", 0.1892, 0.067, 0.1282]], "relaxed_in": "r²SCAN", "starting_structure": "a calculated one from the Materials Project"}, "values": {"electron_mass_mₑ": 1.1, "electron_masses_by_direction_mₑ": {"along a": 0.78, "along c": 1.3, "along b": 1.5}, "electron_density_of_states_mass_mₑ": 1.4, "effective_density_of_conduction_states_at_300_K_per_cm3": 4.3e+19, "conduction_bottom_at": "Γ", "distance_to_the_next_conduction_band_eV": 0.02, "hole_mass_mₑ": 2.2, "hole_masses_by_direction_mₑ": {"along b": 1.3, "along c": 2.7, "along a": 4.3}, "hole_density_of_states_mass_mₑ": 6.9, "effective_density_of_valence_states_at_300_K_per_cm3": 4.6e+20, "valence_top_at": "near k = (0, 0.69, 0)", "distance_to_the_next_valence_band_eV": 0.0}, "ground_state": {"method": "r²SCAN", "program": "dft", "energy_above_hull_meV_per_atom": 24, "magnetic_order": "none"}, "notes_on_the_results": {"notes": ["A check of the slopes at some points suggests that the interpolation makes the holes about 12% too heavy.", "The remaining notes are on the crystal's structure and ground state.", "The crystal's relaxation moved far from the starting structure.", "The crystal lies 24 meV per atom above another structure of this formula, one from our own calculations in space group Ima2."]}, "run_times": {"this_property": ["r²SCAN single point with band energies, 6 runs (18 atoms, 45 k-points): from 6 s (bands at 38 k-points) to 31 s (bands at 255 k-points) on 16 vCPUs, summing to 1.9 min.", "BoltzTraP2, band interpolation and Boltzmann transport (18 atoms, 12 bands, 568 irreducible k-points): 31 s on 4 vCPUs (AMD EPYC).", "Together these used 32 vCPU-minutes."]}}